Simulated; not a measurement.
{"formula": "CsCm2Br6", "space_group": "P-31m", "property": "band gap", "method": {"name": "HSE06, without phonons or spin–orbit coupling", "program": "dft", "known_error": "We have no test on such magnets, and in our tests on four magnetic dioxides of actinides HSE06 missed the measured gap by 0.3 eV on average."}, "notes": ["Whether the gap is direct is judged in the zone of the magnetic cell, which is twice as large as the crystal's primitive cell and folds its bands.", "HSE06 with spin–orbit coupling isn't set up here for magnets.", "The remaining notes are on the crystal's structure and ground state.", "Nearly all the compounds of Cm from which the hull is built are copies of like elements' compounds, so a missing competing phase is likelier than usual.", "The ground state's two gaps alone don't show whether spin–orbit coupling has inverted the bands.", "r²SCAN+rVV10 can choose the wrong magnetic order, or give one to a crystal that really has none."], "caution": "Some of these results are doubtful; see the notes after them.", "values": {"band_gap_eV": 0.69, "gap_type": "direct", "least_direct_gap_eV": 0.69, "band_gap_with_spin_orbit_eV": null}, "structure": {"cell": {"a": 7.587, "c": 7.427}, "sites": [["Cs", "1a", 0, 0, 0], ["Cm", "2d", "1/3", "2/3", 0.5], ["Br", "6k", 0.3886, 0, 0.2672]], "relaxed_in": "r²SCAN+rVV10", "starting_structure": "a guess, made by putting other elements into a known structure and scaling its cell"}, "ground_state": {"method": "r²SCAN+rVV10", "program": "dft", "energy_above_hull_meV_per_atom": 94, "band_gap_eV": 0.3, "band_gap_with_spin_orbit_eV": 0.05, "magnetic_order": "antiferromagnetic"}, "notes_on_the_results": {"notes": ["HSE06's state is the lower of two that were found with the d or f orbitals filled differently, by 29 meV per atom.", "Spin–orbit coupling, which is left out, splits the 5f bands of curium, and may change this gap markedly.", "The remaining notes are on the crystal's structure and ground state.", "In its magnetic order, a distortion strains the crystal by up to 1.3% and shifts atoms by up to 0.06 Å, which is averaged out in the structure that is given."]}, "run_times": {"this_property": ["HSE06 single point with band energies, 3 runs (18 atoms, 12 k-points, spin-polarised): from 6.4 min (bands at 7 k-points) to 15 min (bands at 5 k-points) on 32 vCPUs (Intel Xeon), summing to 30 min.", "PBEsol+U single point, 2 runs (18 atoms, 4 k-points, spin-polarised): 21 to 24 s each on 4 vCPUs (Intel Xeon).", "PBEsol+U search for the lowest filling of the orbitals (18 atoms, 4 k-points, spin-polarised, light settings): 20 s on 4 vCPUs (Intel Xeon).", "Together these used 16 vCPU-hours."]}}